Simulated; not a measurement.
{"material": "amorphous SiO₂/largely crystalline HfO₂ with an oxide layer of 50% P and 50% Tc", "family": "dipole layers between amorphous silica and largely crystalline hafnia", "design": {"dopant": "P", "codopant": "Tc", "share": 50}, "added_cations_1e14_per_cm2": {"P": 3.63, "Tc": 3.63}, "method": "Learned potentials made this structure. NEP89 quenched the two films, and PET-MAD relaxed them, and then, with every mass set to 25 u, melted the middle of the stack at 5000 K, held it at 3200 K for 4.5 ps, cooled it to 1400 K in 9 ps and then to 100 K, and relaxed it. r²SCAN at 500 eV (PAW, Γ point, dipole correction) then relaxed it for up to 12 steps, towards 0.12 eV/Å. Atoms tagged 0 stayed where the potentials put them, and those tagged 2 moved as one body. The undoped stacks' and crystalline oxides' values were calculated beforehand in the DFT code, with the same PAW files. A threshold shift is the vacuum step of a blank, which is the same stack with a layer of HfO₂, less this stack's. In trials with P alone, no chain of bonds joined the silica to the hafnia in 3 of 16 cells. The shift of such a cell is that of two separate faces with the oxide between them, and not of a bonded gate stack. In trials with Tc alone, no chain of bonds joined the silica to the hafnia in 8 of 11 cells. The shift of such a cell is that of two separate faces with the oxide between them, and not of a bonded gate stack.", "check_against_measurements": "This method missed its check: for six elements, differences between mean shifts were 0.32 V off, where 0.25 was allowed and predicting no change gives 0.44. That supports a large change's direction, and not its size. The other quantities are unchecked. No measured shift was compared for P. No measured shift was compared for Tc.", "limits": "There is no silicon channel, gate metal or fixed charge, and the layer was put at the interface by hand. The potentials have no explicit long-range electrostatics. PET-MAD's energies favour large dipoles more than r²SCAN's do, so it probably exaggerates differences between layers. The slab's free faces can set its gap. The melt's height is fixed by an assumed volume for each oxide, which the added thickness mostly repeats.", "note": "This is one small glass. Its step scatters from glass to glass by 0.6 to 1.2 V, depending on the layer, so only the mean of many is a prediction. A state's shares are as the DFT code divides it among the atoms, and another division would give other shares.", "zero_of_the_shifts": "The blank only adds HfO₂ to HfO₂, which should shift nothing, yet its vacuum step lies 0.26 ± 0.05 V from that of the stack with no layer, for an unknown cause. So the zero of these shifts is unsure by about that much, and those from the blank were mostly more negative than the measured ones.", "r2SCAN": {"vacuum_step_hafnia_less_silica_eV": -1.456, "slab_gap_eV": 1.421, "highest_filled_state_shares": {"O": 0.93, "Si": 0.0, "Hf": 0.02, "Tc": 0.0, "P": 0.05}, "lowest_empty_state_shares": {"O": 0.47, "Si": 0.0, "Hf": 0.01, "Tc": 0.52, "P": 0.0}, "threshold_shift_V": -0.064, "largest_force_left_eV_per_angstrom": 0.438, "dopants": {"P": {"effective_coordination_number": 3.86, "oxygen_bond_angstrom": 1.537, "share_of_its_oxygens_on_Si": 0.2, "share_of_its_oxygens_on_Hf": 0.53}, "Tc": {"effective_coordination_number": 3.68, "oxygen_bond_angstrom": 1.715, "share_of_its_oxygens_on_Si": 0.07, "share_of_its_oxygens_on_Hf": 0.13}}, "Si_O_Si_bridges": 46, "oxygens_on_one_Si": 4, "O_O_bonds": 0}, "structure_from_the_learned_potentials": {"cell_angstrom": [10.5, 10.5, 32.0], "elements": "O Si O Si O O O Si O O Si Si O O Si Si O Si O Si O O O O O O Si O O Si Si O Si O O O O O O O O O Si O Si Si Si Si O O O O O O O O Si Si O O O O Si Si O O Si O O O O Si O O Hf O Hf O O O O O O O Hf Hf O Hf O O O O O O O O O O O Hf O Hf O O O Hf Hf O Hf O Hf O O O O Hf O O O O O Hf Hf Hf O Hf O Hf O O O O O Hf Hf O Hf Hf Hf O Hf O Hf O O O O Tc O O P O O O P O O O O O O O O O O O O Tc O P O Tc O Tc O P", "tags": "10011010111001110001011000111001110010000001100101111000100010110011111012112111111111122212211122222221211122212221212122211111222121122221112211111111111111111111111111111111", "positions_angstrom": [[7.691, 1.922, 11.496], [8.084, 5.656, 6.871], [2.458, 1.23, 8.067], [9.769, 3.782, 11.818], [4.121, 6.119, 10.168], [4.621, 7.228, 5.776], [2.351, 3.279, 10.102], [8.967, 0.831, 7.455], [5.835, 0.444, 13.398], [7.077, 9.984, 11.13], [2.124, 3.738, 11.638], [7.81, 8.662, 7.072], [7.625, 8.585, 8.705], [5.907, 7.887, 10.696], [3.254, 6.373, 11.506], [6.546, 9.118, 9.844], [8.011, 5.58, 8.499], [2.859, 3.557, 6.038], [8.404, 7.239, 6.544], [5.72, 7.489, 12.284], [5.014, 1.647, 7.513], [8.368, 6.388, 10.957], [8.378, 0.119, 13.244], [6.356, 9.006, 6.44], [0.539, 3.223, 8.235], [4.599, 8.04, 8.239], [6.351, 2.779, 11.215], [9.409, 4.157, 10.26], [4.117, 7.319, 12.499], [5.016, 5.669, 6.19], [3.93, 6.607, 8.665], [9.696, 10.343, 11.102], [1.252, 7.37, 9.518], [3.134, 4.885, 12.14], [9.648, 1.973, 6.506], [4.716, 5.544, 7.768], [9.997, 2.219, 12.193], [10.43, 6.488, 9.223], [6.643, 5.344, 6.106], [5.637, 10.237, 9.029], [2.336, 6.854, 8.423], [2.965, 3.714, 7.649], [6.07, 1.26, 8.66], [6.693, 4.323, 11.004], [4.575, 1.346, 13.068], [10.417, 3.417, 6.717], [4.815, 8.59, 6.71], [6.958, 9.998, 12.774], [9.85, 0.458, 8.75], [3.607, 0.471, 12.029], [6.481, 8.543, 13.234], [0.72, 4.434, 12.003], [1.862, 7.074, 11.014], [3.967, 4.629, 5.443], [7.546, 1.38, 8.013], [0.984, 8.976, 9.315], [8.962, 0.985, 11.996], [3.644, 0.997, 6.925], [3.87, 9.921, 6.495], [9.304, 4.615, 6.486], [5.176, 2.656, 12.337], [1.226, 3.705, 5.734], [9.102, 5.667, 9.688], [7.541, 5.352, 11.914], [8.76, 9.914, 6.667], [3.258, 1.998, 5.678], [0.275, 10.324, 9.905], [2.188, 2.331, 12.449], [5.735, 2.266, 9.839], [6.439, 6.123, 12.763], [1.279, 0.003, 13.01], [2.073, 2.758, 8.602], [7.472, 6.071, 16.346], [3.23, 9.136, 24.735], [8.301, 3.913, 21.172], [8.636, 5.438, 22.371], [1.478, 8.022, 25.021], [1.553, 7.786, 22.968], [3.232, 10.006, 20.869], [3.55, 4.702, 21.87], [1.338, 0.135, 22.297], [6.591, 8.192, 21.101], [10.436, 5.894, 20.37], [7.067, 0.302, 17.437], [3.23, 1.016, 22.383], [3.085, 6.531, 22.498], [5.152, 10.483, 22.313], [10.229, 0.109, 26.124], [8.478, 4.207, 26.55], [4.976, 4.206, 26.557], [4.701, 9.956, 16.17], [8.48, 1.401, 26.499], [1.481, 9.461, 26.547], [4.917, 7.377, 22.909], [5.129, 0.796, 19.252], [10.204, 3.014, 21.084], [10.228, 9.137, 24.734], [8.477, 9.459, 26.55], [4.978, 6.649, 26.5], [3.23, 5.356, 26.126], [10.226, 1.359, 24.539], [3.23, 0.106, 26.126], [1.475, 6.65, 26.493], [8.377, 2.603, 22.863], [1.474, 1.402, 26.496], [10.166, 1.341, 22.365], [10.332, 6.727, 22.362], [3.168, 2.349, 20.901], [6.729, 0.107, 26.126], [3.231, 3.887, 24.735], [8.477, 2.771, 25.024], [8.502, 7.882, 22.827], [6.724, 3.888, 24.736], [3.23, 1.36, 24.544], [4.979, 9.458, 26.553], [1.63, 3.803, 21.239], [6.723, 6.61, 24.544], [4.459, 8.341, 18.938], [6.726, 9.138, 24.734], [1.511, 2.516, 22.907], [10.228, 6.609, 24.54], [8.477, 8.022, 25.023], [6.727, 5.356, 26.128], [1.256, 9.722, 20.429], [6.332, 4.974, 21.458], [8.537, 9.137, 21.085], [1.272, 5.317, 22.495], [5.196, 9.542, 20.452], [1.481, 4.208, 26.549], [3.23, 6.61, 24.542], [4.982, 1.4, 26.502], [8.679, 1.805, 18.914], [8.48, 6.648, 26.494], [4.895, 3.6, 20.949], [6.786, 6.671, 22.41], [10.23, 3.885, 24.734], [4.978, 8.02, 25.025], [1.48, 2.771, 25.022], [10.229, 5.356, 26.123], [10.448, 8.37, 21.135], [6.773, 1.201, 22.409], [6.4, 2.822, 18.003], [4.978, 2.77, 25.026], [6.727, 1.362, 24.542], [9.821, 6.476, 15.014], [1.923, 8.448, 18.894], [10.238, 1.436, 16.702], [10.045, 0.823, 18.237], [8.455, 0.048, 22.629], [9.904, 0.233, 20.586], [2.054, 0.793, 12.069], [2.007, 10.29, 15.914], [8.568, 7.439, 19.642], [7.114, 0.022, 20.343], [3.126, 4.685, 18.333], [3.119, 6.339, 18.19], [3.016, 4.181, 16.972], [3.464, 1.571, 17.343], [5.037, 2.488, 22.833], [8.409, 4.918, 19.38], [1.173, 0.781, 18.925], [9.557, 9.721, 18.06], [1.968, 4.376, 19.319], [3.817, 1.631, 14.465], [1.55, 0.701, 10.562], [9.945, 6.228, 17.906], [3.111, 7.115, 20.585], [6.731, 1.34, 18.7], [9.261, 4.022, 16.098], [9.324, 6.163, 19.346], [4.424, 4.377, 19.145], [9.1, 5.678, 16.297], [8.636, 4.486, 12.757], [3.476, 0.591, 15.99], [6.748, 2.519, 20.735], [3.148, 7.574, 19.122]]}, "structure_after_r2SCAN": {"cell_angstrom": [10.5, 10.5, 32.0], "elements": "O Si O Si O O O Si O O Si Si O O Si Si O Si O Si O O O O O O Si O O Si Si O Si O O O O O O O O O Si O Si Si Si Si O O O O O O O O Si Si O O O O Si Si O O Si O O O O Si O O Hf O Hf O O O O O O O Hf Hf O Hf O O O O O O O O O O O Hf O Hf O O O Hf Hf O Hf O Hf O O O O Hf O O O O O Hf Hf Hf O Hf O Hf O O O O O Hf Hf O Hf Hf Hf O Hf O Hf O O O O Tc O O P O O O P O O O O O O O O O O O O Tc O P O Tc O Tc O P", "tags": "10011010111001110001011000111001110010000001100101111000100010110011111012112111111111122212211122222221211122212221212122211111222121122221112211111111111111111111111111111111", "positions_angstrom": [[7.697, 1.922, 11.486], [8.084, 5.656, 6.871], [2.458, 1.23, 8.067], [9.773, 3.795, 11.819], [4.123, 6.122, 10.168], [4.621, 7.228, 5.776], [2.343, 3.278, 10.104], [8.967, 0.831, 7.455], [5.843, 0.443, 13.409], [7.09, 9.99, 11.127], [2.121, 3.743, 11.64], [7.81, 8.662, 7.072], [7.625, 8.585, 8.705], [5.911, 7.895, 10.694], [3.254, 6.377, 11.506], [6.55, 9.123, 9.844], [8.011, 5.58, 8.499], [2.859, 3.557, 6.038], [8.404, 7.239, 6.544], [5.716, 7.496, 12.28], [5.014, 1.647, 7.513], [8.372, 6.395, 10.958], [8.386, 0.13, 13.242], [6.356, 9.006, 6.44], [0.539, 3.223, 8.235], [4.599, 8.04, 8.239], [6.366, 2.788, 11.204], [9.416, 4.164, 10.258], [4.114, 7.333, 12.489], [5.016, 5.669, 6.19], [3.93, 6.607, 8.665], [9.707, 10.344, 11.106], [1.252, 7.37, 9.516], [3.14, 4.886, 12.132], [9.648, 1.973, 6.506], [4.716, 5.544, 7.768], [9.996, 2.23, 12.186], [10.43, 6.488, 9.223], [6.643, 5.344, 6.106], [5.637, 10.237, 9.029], [2.336, 6.854, 8.423], [2.965, 3.714, 7.649], [6.07, 1.26, 8.66], [6.712, 4.33, 10.998], [4.604, 1.372, 13.075], [10.417, 3.417, 6.717], [4.815, 8.59, 6.71], [6.968, 10.002, 12.773], [9.85, 0.458, 8.75], [3.616, 0.496, 12.061], [6.488, 8.546, 13.225], [0.723, 4.447, 12.009], [1.859, 7.071, 11.01], [3.967, 4.629, 5.443], [7.546, 1.38, 8.013], [0.984, 8.976, 9.315], [8.968, 0.992, 11.991], [3.644, 0.997, 6.925], [3.87, 9.921, 6.495], [9.304, 4.615, 6.486], [5.198, 2.666, 12.327], [1.226, 3.705, 5.734], [9.1, 5.673, 9.69], [7.544, 5.361, 11.917], [8.76, 9.914, 6.667], [3.258, 1.998, 5.678], [0.282, 10.327, 9.907], [2.176, 2.339, 12.453], [5.743, 2.274, 9.831], [6.435, 6.13, 12.755], [1.302, 0.005, 13.037], [2.073, 2.758, 8.602], [8.636, 7.995, 16.322], [3.855, 10.282, 25.186], [8.926, 5.082, 21.587], [9.263, 6.6, 22.795], [2.103, 9.168, 25.472], [2.183, 8.951, 23.409], [3.867, 11.122, 21.374], [4.18, 5.852, 22.364], [1.946, 1.31, 22.723], [7.227, 9.332, 21.539], [11.043, 7.093, 20.813], [7.633, 1.458, 17.889], [3.866, 2.166, 22.842], [3.711, 7.695, 22.948], [5.792, 11.647, 22.762], [10.854, 1.255, 26.574], [9.102, 5.352, 27.0], [5.601, 5.352, 27.008], [4.59, 10.18, 16.349], [9.105, 2.547, 26.949], [2.106, 10.606, 26.998], [5.54, 8.548, 23.352], [5.709, 1.976, 19.726], [10.838, 4.16, 21.51], [10.853, 10.282, 25.185], [9.102, 10.604, 27.0], [5.603, 7.795, 26.951], [3.855, 6.502, 26.576], [10.85, 2.505, 24.99], [3.855, 1.252, 26.577], [2.1, 7.796, 26.943], [9.0, 3.779, 23.296], [2.099, 2.548, 26.947], [10.792, 2.502, 22.804], [10.951, 7.894, 22.805], [3.807, 3.502, 21.372], [7.354, 1.253, 26.577], [3.856, 5.032, 25.186], [9.102, 3.917, 25.474], [9.119, 9.035, 23.276], [7.349, 5.033, 25.187], [3.855, 2.506, 24.994], [5.604, 10.603, 27.004], [2.266, 4.961, 21.711], [7.348, 7.756, 24.995], [5.096, 9.479, 19.405], [7.351, 10.284, 25.184], [2.129, 3.673, 23.362], [10.853, 7.755, 24.99], [9.102, 9.168, 25.474], [7.352, 6.501, 26.578], [1.906, 10.859, 20.882], [6.969, 6.13, 21.913], [9.14, 10.296, 21.518], [1.892, 6.486, 22.937], [5.823, 10.696, 20.906], [2.106, 5.354, 27.0], [3.855, 7.756, 24.993], [5.607, 2.546, 26.953], [9.224, 3.001, 19.429], [9.105, 7.794, 26.944], [5.522, 4.763, 21.42], [7.41, 7.824, 22.866], [10.854, 5.03, 25.185], [5.603, 9.165, 25.475], [2.105, 3.917, 25.473], [10.854, 6.502, 26.573], [11.049, 9.553, 21.603], [7.403, 2.364, 22.861], [6.974, 3.992, 18.46], [5.602, 3.915, 25.477], [7.352, 2.507, 24.993], [11.228, 7.725, 15.508], [2.565, 9.6, 19.328], [11.088, 3.141, 17.502], [10.753, 2.162, 18.816], [9.099, 1.217, 23.058], [10.515, 1.391, 20.957], [2.06, 0.8, 12.089], [2.001, 11.081, 16.399], [9.225, 8.669, 20.01], [7.717, 1.178, 20.798], [3.76, 5.828, 18.808], [3.757, 7.481, 18.613], [3.653, 5.233, 17.488], [4.021, 2.17, 17.338], [5.665, 3.641, 23.295], [9.025, 6.134, 19.814], [1.89, 1.968, 19.512], [10.283, 11.158, 18.247], [2.604, 5.574, 19.813], [3.88, 1.752, 14.47], [1.563, 0.69, 10.577], [10.645, 7.406, 18.352], [3.716, 8.238, 21.017], [7.314, 2.512, 19.143], [9.786, 5.52, 16.266], [9.957, 7.363, 19.763], [5.056, 5.561, 19.634], [10.069, 7.15, 16.562], [8.647, 4.505, 12.758], [3.609, 1.034, 16.172], [7.36, 3.681, 21.192], [3.781, 8.71, 19.557]]}, "run_times": ["melt and quench of 2 cells with the learned potential PET-MAD, 64 runs (176 atoms): 3,109 to 8,227 s each on 4 vCPUs (AMD EPYC, Intel Xeon).", "r²SCAN relaxation, 126 runs (176 atoms): 161 to 2,006 s each on 16 vCPUs (AMD EPYC, Intel Xeon).", "HSE06 single point, 3 runs (176 atoms): 823 to 1,023 s each on 16 vCPUs (AMD EPYC)."]}